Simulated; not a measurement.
{"formula": "ZnInSnSe4", "space_group": "Imma", "property": "Bader charges", "method": {"name": "r²SCAN+rVV10, with Bader's analysis of the density", "program": "our DFT code", "known_error": "In our tests on over 100 crystals, our DFT code's and VASP's mean charges of an element differed by 0.01 e in the median, and by about 0.3 e at most, in perchlorates, where our DFT code's match a calculation with all the electrons."}, "notes": ["A Bader charge is not an oxidation state: in a salt it's usually smaller, and in an alloy it also counts how the atoms share the space.", "Our own script averages the atoms' charges, and gives any maximum of the density on a bond between two like atoms of a non-metal or metalloid to those atoms.", "Electrons between the atoms, as in an electride, count as an atom's unless the density has a maximum there.", "The values leave out spin–orbit coupling."], "values": {"mean_charges_e": {"Zn": 0.84, "In": 1.26, "Sn": 1.16, "Se": -0.82}, "mean_basin_volumes_Å3": {"Zn": 15.5, "In": 16.6, "Sn": 19.1, "Se": 31.1}}, "structure": {"cell": {"a": 7.784, "b": 7.965, "c": 11.342}, "sites": [["Zn", "4e", 0, 0.25, 0.6271], ["In", "4a", 0, 0, 0], ["Sn", "4c", 0.25, 0.25, 0.25], ["Se", "8h", 0, 0.0024, 0.7561], ["Se", "8i", 0.2433, 0.25, 0.0024]], "relaxed_in": "r²SCAN+rVV10", "starting_structure": "a calculated one from the Alexandria database"}, "ground_state": {"method": "r²SCAN+rVV10", "program": "our DFT code", "energy_above_hull_meV_per_atom": 82, "magnetic_order": "none"}, "run_times": {"this_property": ["Our DFT code, r²SCAN+rVV10 single point with Bader charges (14 atoms, 300 k-points): 29 s on 16 vCPUs (AMD EPYC)."]}}